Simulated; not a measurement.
{"formula": "Pd4Cu3In2", "space_group": "C2/m", "property": "Bader charges", "method": {"name": "r²SCAN, with Bader's analysis of the density", "program": "our DFT code", "known_error": "In our tests on over 100 crystals, our DFT code's and VASP's mean charges of an element differed by 0.01 e in the median, and by about 0.3 e at most, in perchlorates, where our DFT code's match a calculation with all the electrons."}, "notes": ["Sites are numbered by element in the order of the structure's list, and are given only where an element's atoms differ by 0.05 e or more.", "A Bader charge is not an oxidation state: in a salt it's usually smaller, and in an alloy it also counts how the atoms share the space.", "Our own script averages the atoms' charges, and gives any maximum of the density on a bond between two like atoms of a non-metal or metalloid to those atoms.", "Electrons between the atoms, as in an electride, count as an atom's unless the density has a maximum there."], "values": {"mean_charges_e": {"Pd": -0.44, "Cu": 0.11, "In": 0.71}, "charges_of_unlike_sites_e": {"Cu1": 0.17, "Cu2": 0.09}, "mean_basin_volumes_Å3": {"Pd": 16.9, "Cu": 12.3, "In": 14.8}}, "structure": {"cell": {"a": 8.239, "b": 4.068, "c": 8.202, "beta": 102.37}, "sites": [["Pd", "4i", 0.0139, 0, 0.3361], ["Pd", "4i", 0.3386, 0, 0.1094], ["Cu", "2a", 0, 0, 0], ["Cu", "4i", 0.3457, 0, 0.4497], ["In", "4i", 0.3215, 0, 0.7714]], "relaxed_in": "r²SCAN", "starting_structure": "a calculated one from the Alexandria database"}, "ground_state": {"method": "r²SCAN", "program": "our DFT code", "energy_above_hull_meV_per_atom": 56, "magnetic_order": "none"}, "run_times": {"this_property": ["Our DFT code, r²SCAN single point with Bader charges (9 atoms, 648 k-points): 20 s on 16 vCPUs (AMD EPYC)."]}}